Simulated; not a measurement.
{"formula": "Zr4CoP", "space_group": "P4/mcc", "property": "Bader charges", "method": {"name": "r²SCAN, with Bader's analysis of the density", "program": "our DFT code", "known_error": "In our tests on over 100 crystals, our DFT code's and VASP's mean charges of an element differed by 0.01 e in the median, and by about 0.3 e at most, in perchlorates, where our DFT code's match a calculation with all the electrons."}, "notes": ["A Bader charge is not an oxidation state: in a salt it's usually smaller, and in an alloy it also counts how the atoms share the space.", "Our own script averages the atoms' charges, and gives any maximum of the density on a bond between two like atoms of a non-metal or metalloid to those atoms.", "Electrons between the atoms, as in an electride, count as an atom's unless the density has a maximum there.", "The remaining notes are on the crystal's structure and ground state.", "r²SCAN puts the magnetic metals Cr, Fe and Co too low in energy beside many of their compounds, so one that has been made can seem unstable, most of all where that element is among its competing phases."], "caution": "The crystal's structure or ground state is in some doubt; see the notes after the results.", "values": {"mean_charges_e": {"Zr": 0.85, "Co": -1.79, "P": -1.61}, "mean_basin_volumes_Å3": {"Zr": 17.9, "Co": 19.3, "P": 20.6}}, "structure": {"cell": {"a": 6.387, "c": 5.46}, "sites": [["Zr", "8m", 0.1592, 0.3307, 0], ["Co", "2a", 0, 0, 0.25], ["P", "2c", 0.5, 0.5, 0.25]], "relaxed_in": "r²SCAN", "starting_structure": "a calculated one from the Materials Project"}, "ground_state": {"method": "r²SCAN", "program": "our DFT code", "energy_above_hull_meV_per_atom": 117, "magnetic_order": "ferrimagnetic", "kind_of_order_is_decided_in_this_method": false}, "notes_on_the_results": {"notes": ["The remaining notes are on the crystal's structure and ground state.", "The magnetic order is undecided, since the lowest states are too close to rank with confidence. DFT often gives a metal weak moments that the real one lacks, so this one's may not be real."]}, "run_times": {"this_property": ["Our DFT code, r²SCAN single point with Bader charges (12 atoms, 384 k-points, spin-polarised): 41 s on 16 vCPUs (AMD EPYC)."]}}